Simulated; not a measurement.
{"formula": "Fe3Rh12Ga", "space_group": "P4/mmm", "property": "magnetocrystalline anisotropy and orbital moments", "method": {"name": "r²SCAN with spin–orbit coupling, in the projected form, by second variation, summed by tetrahedra", "program": "dft", "known_error": "On 20 ferromagnetic metals in our tests, given their measured structures and orders, it had the measured easy direction for 16 and the anisotropy constant within a factor of two for 10, but another order can reverse its sign. r²SCAN has no unique form for spins that can tilt. On 60 random magnets with small cells, in the DFT code but with smearing, older PAW data and coarser k-meshes, the spin–orbit part in its multicollinear form, which we trust less, differed from the projected form's by a median of 21%, and had the other sign for 6. In the projected form, second variation came within 10% of self-consistent runs for 56 of the 58 of those that had both."}, "notes": ["In the calculated order, spins are opposed in all of the Fe1–Fe2 pairs at 3.80 Å and in none of the Fe1–Fe1 pairs at 5.36 Å. An element's sites are numbered as they come in the structure. The real crystal's pattern can be another.", "The anisotropy is for 0 K, and includes the dipolar energy. We haven't tested the orbital moments against measurements.", "The remaining notes are on the crystal's structure and ground state.", "r²SCAN puts the magnetic metals Cr, Fe and Co too low in energy beside many of their compounds, so one that has been made can seem unstable, most of all where that element is among its competing phases.", "r²SCAN can give a metal moments that are too large, or that the real one lacks, and can choose the wrong order."], "structure": {"cell": {"a": 3.791, "c": 15.067}, "sites": [["Fe", "1a", 0, 0, 0], ["Fe", "2g", 0, 0, 0.2519], ["Rh", "1c", 0.5, 0.5, 0], ["Rh", "1d", 0.5, 0.5, 0.5], ["Rh", "2h", 0.5, 0.5, 0.2481], ["Rh", "4i", 0, 0.5, 0.1244], ["Rh", "4i", 0, 0.5, 0.3727], ["Ga", "1b", 0, 0, 0.5]], "relaxed_in": "r²SCAN", "starting_structure": "a calculated one from the Alexandria database"}, "values": {"anisotropy_constant_MJ_per_m3": -1.44, "anisotropy_energy_meV_per_magnetic_atom": -0.65, "easy_plane_at_right_angles_to": "c", "direction_is_clear_of_the_k_point_error": true, "field_that_turns_it_out_of_the_plane_T": 18, "spin_magnetisation_T": 0.2, "orbital_moments_μB": {"spins along c": {"Fe1": 0.056, "Fe2": 0.06, "Rh1": 0.006, "Rh3": 0.01, "Rh4": 0.004, "Rh5": 0.009}, "spins along a": {"Fe1": 0.059, "Fe2": 0.056, "Rh1": 0.01, "Rh3": 0.009, "Rh4": 0.004, "Rh5": 0.006}}}, "ground_state": {"method": "r²SCAN", "program": "dft", "energy_above_hull_meV_per_atom": 47, "magnetic_order": "ferrimagnetic"}, "notes_on_the_results": {"notes": ["Spin–orbit coupling is added to the collinear state by second variation. In r²SCAN the spin moments within atomic spheres are Fe1 −3.37, Fe2 3.32, Rh1 −0.25, Rh3 0.23, Rh4 −0.06, Rh5 0.20, Ga −0.03 μB.", "The spins lie in the plane at right angles to c. Along c they cost 0.65 meV per magnetic atom more, so K = −1.44 MJ/m³, to within about 0.05 from the k-points and how they are summed.", "In meV per magnetic atom, the energy along a less that along c is made of −0.54 from spin–orbit coupling in second variation with smearing, −0.02 from removing the smearing and −0.08 from the dipolar fields between the atoms (without a sample's shape). Half the change in each element's spin–orbit energy is Fe +0.05, Rh −0.58, Ga +0.00. That splits what two elements cause together equally between them, and would add up to the first part if second order were exact.", "Orbital moments are means over a site's atoms, projected on orthogonalised (Löwdin) atomic orbitals, in second variation, and positive where parallel to the atom's spin.", "As a magnet it has no easy axis, and so no magnetic hardness.", "The dipolar part is summed over the spin density of the run without spin–orbit coupling. It leaves out each atom's field on itself, taking an atom to be all the points that lie nearest to it. With touching spheres as the atoms, it would be −0.09 meV per magnetic atom, in place of −0.08.", "In its projected form, r²SCAN sees the spin density only along the direction that is being tested, so a tilt of the spins away from that direction has no exchange field.", "The finest k-mesh has 1,600 points. The directions' energies are summed on it by tetrahedra, which have no smearing but converge more slowly with the k-mesh. The density, the spin and orbital moments and the elements' shares have a Gaussian smearing of 0.1 eV. The PAW data and the cutoff, of 561 eV, are the defaults of the DFT code."]}, "run_times": {"this_property": ["r²SCAN single point (16 atoms, 200 k-points, spin-polarised): 27 s on 8 vCPUs (Intel Xeon).", "NumPy and SciPy, dipolar sum over the spin density: 7 s on 8 vCPUs (Intel Xeon).", "r²SCAN single point with force-theorem magnetic anisotropy, continued from the converged state (16 atoms, 200 k-points, 1,600-point k-mesh for the non-self-consistent bands, spin-polarised): 4.9 min on 8 vCPUs (Intel Xeon).", "Together these used 44 vCPU-minutes."]}}